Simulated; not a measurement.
{"property": "capture of carriers at a defect's level", "host": "Hf₀.₅Zr₀.₅O₂ in hafnia's polar orthorhombic form, with Hf and Zr in alternate (001) planes", "formula": "HfZrO4", "space_group": "Pc", "defect": "F on a site of O next to a vacancy of O", "symbol": "F_O–v_O", "level": "(-2/-3)", "lies_on": "site 1 of O's 4 kinds (1 Hf and 2 Zr at a mean 2.11 Å in the crystal) and site 2 of O's 4 kinds (2 Hf and 1 Zr at a mean 2.11 Å in the crystal)", "series": ["Capture at the levels of F_O–v_O in Hf₀.₅Zr₀.₅O₂ in hafnia's polar orthorhombic form, with Hf and Zr in alternate (001) planes", "Capture at the (-2/-3) level of F_O in Hf₀.₅Zr₀.₅O₂ in hafnia's polar orthorhombic form, with Hf and Zr in alternate (001) planes, alone and with a neighbouring defect", "Capture at the (-2/-3) level of v_O in Hf₀.₅Zr₀.₅O₂ in hafnia's polar orthorhombic form, with Hf and Zr in alternate (001) planes, alone and with a neighbouring defect"], "method": "Every value is calculated by DFT, and not measured, in our plane-wave PAW DFT code. Each is under its method's name: the screened hybrid HSE06; DD-r²SCAN, which is r²SCAN with a share of 1/ε∞ = 0.205 of unscreened exact exchange; the middle-range hybrid HISS; or plain r²SCAN, whose gap is too narrow. The cell has 144 sites, on r²SCAN's lattice, with one mean-value k-point and smooth cutoffs centred on 510 eV (HSE06 and HISS) and 570 eV (DD-r²SCAN and r²SCAN). Each charge's start came from a search of many sites, shapes and spins in r²SCAN and HSE06, on an earlier build. HSE06 relaxed those starts. To find two states that a downhill path joins, one charge's structure is then given the other charge and relaxed. Each method relaxed both states at those spins, and followed each along the line through the minima, with closed shells kept unpolarised. Lower electronic states were searched for at both minima's structures, and not at the other points. The points take a looser SCF tolerance than the default, which moved a test's energy by under 0.2 meV. Where the carrier leaves its orbital on the defect, the difference of the two curves is extended as a straight line. Levels have Kumagai and Oba's correction (Phys. Rev. B 89, 195205), and count from that method's own band edges. The ions beyond the cell are added, as a second vibration that a point charge displaces, to the relaxation energies, Huang–Rhys factors, light, barriers and cross-sections. Cross-sections follow Alkauskas, Yan and Van de Walle (Phys. Rev. B 90, 075202), on each method's anharmonic curves. All take HSE06's electron–phonon coupling with the bands within 26 meV of the edge, uncorrected for the cell's charge, and a point charge's Sommerfeld factor at HSE06's harmonic mean mass. That analysis is by our own code. There is no spin–orbit coupling, dispersion term, vibrational entropy or narrowing of the gap by vibrations.", "lab_check": {"result": "This kind missed most of the marks that were set before it was compared with measurements. Only its levels passed. The figures are HSE06's, mostly for Si, Ge and GaN, and no gate oxide or silicon nitride was checked.", "levels": "Passed in HSE06 and DD-r²SCAN, and missed in the other two. 55 of 57 were found, and missed by 0.13 eV on average (10% of the gap), and by up to 0.67. DD-r²SCAN's missed by 0.13, HISS's by 0.18 and r²SCAN's by 0.28. Differences within a host missed by 0.14 eV, which is 90% of their mean size, though those over 0.2 eV had the right sign in 93% of pairs. The only three in oxides (Ga₂O₃ and ZnO) were all about 0.4 eV too shallow (34 to 71% of their depth). HSE06's gaps of GaN and AlN are 8% too narrow, and the other hybrids' 5 to 16% too wide. Oxides' gaps may be further off.", "relaxation_energies": "Missed. 20 were too large by 0.17 eV on average (53% of the measured mean), as an offset and not a factor, and the other hybrids' were larger still. In GaN about 0.07 eV of that comes from how the measured ones are defined. Changes within a host were good to 28%, and those over 0.1 eV had the right sign in 96% of pairs. Ten phonon energies were 37% too low, largely as they leave out the ions beyond the cell.", "light": "Missed. All 16 energies were too low, by 0.45 eV on average (17%; DD-r²SCAN's missed by 12% and HISS's by 11%) and by up to 1.3 in ZnO, though changes over 0.2 eV within a host all had the right sign. Ten widths in GaN were within 11% on average, but their order was unreliable.", "cross_sections": "Missed badly. 30 of 44 got a value. The 16 that release under three times their relaxation energy were off by a median factor of 10, and by up to 10⁵. The other 14 were off by a median factor of about 6,000, and by up to 10¹⁰ or more, nearly all too low, as were all 7 at attractive centres.", "barriers": "Missed. The cross-sections' own had a value for only 11, which missed by 0.02 eV on average, or as much as their size. Of the 16 classical barriers on the curves, 8 were under 0.1 eV, and the rest were 0.12 to 2.3 eV. So a high barrier or a small cross-section here doesn't show that the real capture is slow."}, "known_error": "A random sample, of 69 levels of 25 defects, was repeated in HSE06 in a cell about twice as large, at one k-point. In gaps over 2 eV the levels moved by 0.3% of the gap on average, the relaxation energies by 1.5% of their mean and the barriers by 5% of theirs. In narrower gaps those were 1.3%, 7% and 27%, the last mostly in a few cases. Cross-sections typically moved under twofold, but at worst by over 10⁵ (in Ge). By the later, fuller set of those repeats, about one in nine distances between the minima, and one in seven Huang–Rhys factors, moved by 10% or more. Searching 26 crossings in all coordinates changed their barriers by about 20% of their mean, and lowered 5 by over 0.1 eV. In a small cell, VASP's HSE06 repeated 172 sums of the two relaxation energies to 0.3% of their mean in the wider gaps, and to 0.5% in the narrower. In one more it ended in another electronic state, and was 55% higher. A barrier that rests on an extended curve is rough. Searching 61 defects again, with three times the random moves, found a lower state at 7 of their 183 stable charges (4%).", "definitions": "Q is the mass-weighted distance along the straight line from the higher charge's minimum (x = 0) to the lower's (x = 1). A charge's relaxation energy is its energy at the other's structure above its own minimum. Its phonon energy is from the cell's curvature along Q about that minimum, and its Huang–Rhys factor counts the phonons in its relaxation. A barrier on the curves is the least classical energy at which the two states meet, with the carrier at its band's edge. Tunnelling or a crossing off the line can make a real activation energy far lower, and a repulsive centre's field adds to it. Marcus's is (released − λ)²/4λ, for the mean relaxation energy λ, where the two are within twofold. A capture is inverted if it releases more than the final charge's relaxation energy. Light's energies are vertical ones, between the level and that band's edge. They're given where they lie in the gap and both charges keep the carrier on the defect, and don't show that it glows. A width is at half height, for a Gaussian. It takes one vibration along the line for all those in the cell, and so is narrower than they would give wherever soft and stiff ones both take part. A cross-section is for direct capture by many phonons alone, into one final structure, and is the coefficient over √(3kT/m), with the density-of-states mass. It leaves out capture through excited or hydrogen-like states, other vibrations, Auger capture and light, so a real one can be far larger. The carrier is taken to be in its band, though many oxides trap holes by themselves. A host's atom between the sites, with an empty site beside it, has sometimes just swung aside by about 1 Å, with its bonds whole. A small v is a vacancy.", "notes_with_values_in_HSE06_unless_they_name_another_method": ["In this host HSE06 traps a hole with no defect, about 0.35 eV from its band's edge. So a defect binds one only by as much as its level is deeper than that."], "band_gap_eV": {"HSE06": 5.62, "DD-r²SCAN": 6.33, "HISS": 6.49, "r²SCAN": 4.47}, "level_above_valence_band_eV": {"HSE06": 5.1, "DD-r²SCAN": 5.56, "HISS": 5.87, "r²SCAN": 4.3}, "distance_between_the_minima_u½Å": {"HSE06": 3.16, "DD-r²SCAN": 3.26, "HISS": 3.56, "r²SCAN": 2.91}, "longest_move_of_an_atom_Å": {"HSE06": 0.27, "DD-r²SCAN": 0.28, "HISS": 0.32, "r²SCAN": 0.24}, "part_of_each_relaxation_energy_from_ions_beyond_the_cell_eV": 0.29, "states": [{"charge": -2, "net_spin_μB": 1, "structure_in_HSE06": "One F lies on a 3-fold site of O, with 1 Hf at 2.15 Å, 2 Zr at 2.21 to 2.29 Å and 5 O at 2.49 to 2.71 Å. A 3-fold site of O is empty, 3.18 Å from the F. Of the host's other atoms, these have drawn together: O–Zr from 3.23 to 2.64 Å.", "relaxation_energy_eV": {"HSE06": 0.74, "DD-r²SCAN": 0.78, "HISS": 0.81, "r²SCAN": 0.68}, "phonon_energy_meV": {"HSE06": 19, "DD-r²SCAN": 19, "HISS": 19, "r²SCAN": 19}, "Huang_Rhys_factor": {"HSE06": 27.0, "DD-r²SCAN": 29.0, "HISS": 32.0, "r²SCAN": 24.0}}, {"charge": -3, "net_spin_μB": 0, "structure_in_HSE06": "One F lies 0.31 Å from a 3-fold site of O, with 1 Hf at 2.15 Å, 2 Zr at 2.24 to 2.27 Å and 6 O at 2.50 to 2.78 Å. A 3-fold site of O is empty, 3.23 Å from the F. Of the host's other atoms, these have drawn together: Hf–O from 3.28 to 2.73 Å and Zr–Zr from 3.76 to 3.01 Å. Of the host's other atoms, these have drawn apart: O–Zr from 2.15 to 2.81 Å.", "relaxation_energy_eV": {"HSE06": 0.79, "DD-r²SCAN": 0.83, "HISS": 0.9, "r²SCAN": 0.67}, "phonon_energy_meV": {"HSE06": 23, "DD-r²SCAN": 24, "HISS": 23, "r²SCAN": 23}, "Huang_Rhys_factor": {"HSE06": 25.0, "DD-r²SCAN": 27.0, "HISS": 30.0, "r²SCAN": 20.0}}], "electron_capture": {"reaction": "F_O–v_O(-2) + e⁻ → F_O–v_O(-3)", "centre": "repulsive", "energy_released_eV": {"HSE06": 0.52, "DD-r²SCAN": 0.77, "HISS": 0.62, "r²SCAN": 0.17}, "barrier_on_the_curves_eV": {"HSE06": 0.02, "DD-r²SCAN": 0.0, "HISS": 0.02}, "Marcus's_barrier_eV": {"HSE06": 0.02, "DD-r²SCAN": 0.0, "HISS": 0.02, "r²SCAN": 0.09}, "absorbed_light_that_frees_the_carrier_eV": {"HSE06": 1.26, "DD-r²SCAN": 1.54, "HISS": 1.44, "r²SCAN": 0.85}, "direct_multiphonon_cross_section_at_300_K_cm²": {"HSE06": 1.7e-18, "DD-r²SCAN": 4.6e-18, "HISS": 2.2e-18, "r²SCAN": 7e-20}, "its_range_among_the_hybrids_in_decades": 0.4, "in_HSE06": {"coupling_eV_per_u½Å": 0.019, "coupling_taken_at": "F_O–v_O(-3)", "Sommerfeld_factor_at_300_K": 0.0004, "coefficient_at_300_K_cm³_per_s": 1.5e-11, "cross_section_cm²": {"150 K": 1.6e-19, "450 K": 4.9e-18}, "its_activation_energy_near_300_K_eV": 0.08}}, "hole_capture": {"reaction": "F_O–v_O(-3) + h⁺ → F_O–v_O(-2)", "centre": "attractive", "energy_released_eV": {"HSE06": 5.1, "DD-r²SCAN": 5.56, "HISS": 5.87, "r²SCAN": 4.3}, "barrier_rests_on_an_extended_curve_in": "HSE06, DD-r²SCAN, HISS and r²SCAN", "barrier_on_the_curves_eV": {"HSE06": "over 2.5", "DD-r²SCAN": "over 2.5", "HISS": "over 2.5", "r²SCAN": "over 2.5"}, "Marcus's_barrier_eV": {"HSE06": "over 2.5", "DD-r²SCAN": "over 2.5", "HISS": "over 2.5", "r²SCAN": "over 2.5"}, "emitted_light_eV": {"HSE06": 4.36, "DD-r²SCAN": 4.79, "HISS": 5.06, "r²SCAN": 3.61}, "its_width_at_0_K_eV": {"HSE06": 0.42, "DD-r²SCAN": 0.42, "HISS": 0.42, "r²SCAN": 0.41}, "doubts_on_the_cross_section": "In HSE06 the capture releases over three times its relaxation energy, where one vibration gives far too little, and other routes usually take over. An attractive centre often captures much faster through its hydrogen-like states.", "direct_multiphonon_cross_section_at_300_K_cm²": {"HSE06": "under 1e-24", "DD-r²SCAN": "under 1e-24", "HISS": "under 1e-24", "r²SCAN": "under 1e-24"}, "in_HSE06": {"coupling_eV_per_u½Å": 0.012, "coupling_taken_at": "F_O–v_O(-2)", "Sommerfeld_factor_at_300_K": 27.0}}, "agreement_between_methods": {"the_level_lies": {"in the gap's upper half": "HSE06, DD-r²SCAN, HISS and r²SCAN"}, "the_lower_barrier_on_the_curves_is": {"the electron's": "HSE06, DD-r²SCAN, HISS and r²SCAN"}, "the_electron's_capture_is": {"not inverted": "HSE06, DD-r²SCAN, HISS and r²SCAN"}, "the_hole's_capture_is": {"inverted": "HSE06, DD-r²SCAN, HISS and r²SCAN"}, "range_of_λ_among_the_hybrids_as_percent_of_its_mean": 11}, "atoms_in_HSE06": {"orbital_that_takes_the_carrier": "By Löwdin's projections at x = 0.5 and one k-point, which can make like atoms differ, it has 37% on Zr1 (mostly d), 17% on Zr3 (mostly d), 12% on Hf2 (mostly d) and 12% on Hf1 (mostly d), and 4% on the half of the atoms that is furthest from the defect.", "bonds_and_near_distances_that_change_most_Å_from_-2_to_-3": ["O10–Zr3 2.469 → 2.808", "Hf3–O4 3.063 → 2.733", "Zr1–Zr3 3.225 → 3.008", "O1–Zr1 2.639 → 2.775", "Zr3–O8 2.457 → 2.592", "O9–Zr1 2.594 → 2.465", "Zr1–Hf1 3.126 → 3.171", "Hf2–Hf1 3.548 → 3.576", "Zr1–Hf2 2.985 → 2.961"], "shortest_distances_between_a_vacancy's_neighbours_Å": ["Zr–Hf 2.99 → 2.96 (3.43 in the perfect crystal)", "Zr–Hf 3.13 → 3.17 (3.72 in the perfect crystal)", "Hf–Hf 3.55 → 3.58 (3.77 in the perfect crystal)"], "columns": "atom | place at x = 0, in Å from the defect's middle | move to x = 1, in Å | moments at x = 0 and 1, in μB | Bader charges likewise", "nearest_atoms": ["F1 | 0.75 -0.30 -1.37 | 0.07 0.06 -0.02 | 0.02 0.00 | -0.83 -0.84", "Zr1 | -0.33 1.05 0.00 | -0.06 0.02 -0.05 | 0.49 0.00 | 1.39 1.32", "Hf1 | 0.03 -1.28 2.05 | 0.01 -0.01 -0.03 | 0.10 0.00 | 2.23 2.16", "Hf2 | -2.41 1.29 2.13 | -0.01 0.02 -0.03 | 0.15 0.00 | 2.14 1.97", "Hf3 | 0.11 -1.43 -3.09 | -0.04 0.04 0.03 | 0.01 0.00 | 2.78 2.79", "Zr2 | 2.52 -1.41 -0.44 | -0.01 0.01 0.01 | 0.01 0.00 | 2.73 2.73", "O1 | 1.67 -0.21 1.17 | 0.04 -0.03 0.04 | 0.02 0.00 | -1.42 -1.41", "O2 | 1.46 -2.66 -1.74 | 0.00 0.02 0.01 | 0.00 0.00 | -1.39 -1.39", "O3 | -1.42 2.73 0.88 | 0.03 0.07 0.01 | 0.03 0.00 | -1.42 -1.42", "O4 | -1.81 0.24 -1.38 | 0.14 -0.13 -0.18 | 0.04 0.00 | -1.38 -1.38", "O5 | 3.29 0.29 -1.22 | 0.02 0.00 0.00 | 0.00 0.00 | -1.37 -1.37", "O6 | 1.88 -0.38 -3.73 | -0.01 0.01 -0.01 | 0.00 0.00 | -1.38 -1.38", "O7 | -3.40 -0.40 1.55 | 0.02 -0.04 0.14 | 0.01 0.00 | -1.40 -1.39", "O8 | -1.13 -2.41 -1.71 | 0.01 -0.07 -0.02 | 0.00 0.00 | -1.39 -1.38", "Zr3 | -2.65 -1.18 -0.22 | 0.10 0.15 0.11 | 0.04 0.00 | 2.46 2.14", "O9 | -1.29 2.72 -1.73 | 0.01 -0.06 0.02 | 0.01 0.00 | -1.39 -1.40", "O10 | -3.85 -2.75 -1.71 | -0.09 -0.09 -0.05 | 0.00 0.00 | -1.40 -1.39"]}, "curves_in_HSE06": {"columns": "x | Q in u½Å | the cell's energy in eV above its own minimum, of F_O–v_O(-2) | of F_O–v_O(-3). Brackets mark a point that the curve leaves out, as one charge's electrons are changing their state there or before it, and a dash one that wasn't obtained.", "points": ["-1.88 | -5.94 | 2.678 | –", "-1.52 | -4.80 | 1.479 | –", "-1.11 | -3.51 | 0.672 | (1.695)", "-0.56 | -1.78 | 0.149 | (1.041)", "0.00 | 0.00 | 0.000 | 0.503", "0.25 | 0.79 | 0.027 | 0.304", "0.50 | 1.58 | 0.110 | 0.144", "0.75 | 2.37 | 0.253 | 0.038", "1.00 | 3.16 | 0.455 | 0.000", "1.48 | 4.68 | 1.022 | 0.169", "1.90 | 5.99 | (1.740) | 0.624", "2.31 | 7.30 | – | 1.420", "2.73 | 8.63 | – | 2.624"]}, "host_crystal": {"primitive_cell_Å": ["0.0000 5.0511 0.0000", "-0.0077 0.0000 5.0781", "5.2654 0.0000 -0.0080"], "supercell_matrix": [[-2, 1, -1], [1, -2, -1], [-1, -2, 1]], "nearest_image_Å": 12.5, "means_over_directions_in_r²SCAN": {"optical_permittivity": 4.88, "static_permittivity": 23.6, "mean_longitudinal_optical_phonon_meV": 83}, "masses_of_one_band_and_valley_in_HSE06": {"electron": {"density_of_states": 1.8, "harmonic_mean": 1.8}, "hole": {"density_of_states": 2.5, "harmonic_mean": 1.7}}}, "run_times": ["HSE06 relaxation and search for lower electronic states in our DFT code, 3 runs (143 atoms): 33 to 52 s each on one H100.", "HSE06 in our DFT code: both charges' relaxations, the points of both curves, and the searches for lower electronic states (143 atoms): 272 s on one H100.", "HSE06 relaxation of the perfect supercell, and band edges in the primitive cell, in our DFT code (144 atoms): 24 s on one H200.", "HSE06 electron–phonon couplings with the band edges in our DFT code (143 atoms): 149 s on one H100.", "DD-r²SCAN in our DFT code: both charges' relaxations, the points of both curves, and the searches for lower electronic states (143 atoms): 314 s on one H100.", "DD-r²SCAN relaxation of the perfect supercell, and band edges in the primitive cell, in our DFT code (144 atoms): 31 s on one H200.", "HISS in our DFT code: both charges' relaxations, the points of both curves, and the searches for lower electronic states (143 atoms): 322 s on one H100.", "HISS relaxation of the perfect supercell, and band edges in the primitive cell, in our DFT code (144 atoms): 34 s on one H200.", "r²SCAN in our DFT code: both charges' relaxations, the points of both curves, and the searches for lower electronic states (143 atoms): 1,394 s on 32 vCPUs (AMD EPYC 9755).", "r²SCAN relaxation of the perfect supercell, and band edges in the primitive cell, in our DFT code (144 atoms): 30 s on 32 vCPUs (AMD EPYC)."]}